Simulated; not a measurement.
{"formula": "NaLi6BiO6", "space_group": "R-3m", "property": "spin–orbit splittings at the band edges", "method": {"name": "r²SCAN with spin–orbit coupling", "program": "dft", "known_error": "In our tests on 11 semiconductors with no atom heavier than tellurium, r²SCAN's split-off energies were typically 5% under the measured ones (in Carrier and Wei, arXiv:cond-mat/0403409), while its gaps are usually too narrow, and its spin splittings have had only one test against measurement (Sakano et al., arXiv:1205.3005)."}, "notes": ["The bands, and so the gap, were made self-consistent with spin–orbit coupling, with no atom moved.", "The crystal has an inversion, which with time reversal keeps every level twofold, so no band's spins are split.", "The remaining notes are on the crystal's structure and ground state.", "The gap in r²SCAN is typically 20 to 30% too narrow, by our tests."], "values": {"r²SCAN_gap_without_the_coupling_eV": 2.17, "r²SCAN_gap_with_the_coupling_eV": 2.2, "valence_top_at": "Γ", "conduction_bottom_at": "Γ", "valence_spin_splitting_meV": 0, "valence_spin_splitting_coefficient_α_eV_Å": 0, "conduction_spin_splitting_meV": 0, "conduction_spin_splitting_coefficient_α_eV_Å": 0}, "structure": {"cell": {"a": 8.342, "c": 7.241}, "sites": [["Na", "3a", 0, 0, 0], ["Li", "18g", 0.3456, 0, 0.5], ["Bi", "3b", 0, 0, 0.5], ["O", "18h", 0.1238, 0.8762, 0.6569]], "relaxed_in": "r²SCAN", "starting_structure": "a calculated one, made by putting other elements into a structure from the Materials Project or the Crystallography Open Database and relaxing it with the learned potential PET-OMat"}, "ground_state": {"method": "r²SCAN", "program": "dft", "energy_above_hull_meV_per_atom": 0, "magnetic_order": "none"}, "notes_on_the_results": {"notes": ["Without the coupling, neither edge is a threefold level that lies clear of the other bands, so no split-off energy is given."]}, "run_times": {"this_property": ["r²SCAN+SOC single point with band energies (14 atoms, 80 k-points, with a search for the band edges over many further k-points): 7 s on 16 vCPUs (AMD EPYC)."]}}